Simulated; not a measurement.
{"series": "Capture at the (-2/-3) level of v_O in Hf₀.₅Zr₀.₅O₂ in hafnia's polar orthorhombic form, with Hf and Zr in alternate (001) planes, alone and with a neighbouring defect", "what_changes": "the neighbour", "about": "These values are gathered from the members' own records, and the series may have further members that aren't given here. A pair of members is compared in the methods that have both. The methods disagree on it if two put it in opposite orders, each by more than any stated margin, and it's otherwise too close to tell if one is within that margin. Signs are counted likewise. A percentage is null where the mean size is within the margin. Agreement between methods doesn't show that they're right.", "quantities": [{"quantity": "the level above the valence band, in eV", "methods_and_checks": ["DFT, in supercells of 120 to 224 sites, with the screened hybrid HSE06, r²SCAN with 1/ε∞ of exact exchange (DD-r²SCAN), the middle-range hybrid HISS and plain r²SCAN. Each has its own band edges and its own curves, along the line between the two charges' minima. A small v is a vacancy. HSE06's levels passed their lab check, missing 55 measured ones, mostly in Si, Ge and GaN, by 0.13 eV on average (10% of the gap), while HISS's and r²SCAN's failed it. HSE06's differences within a host missed by 0.14 eV, nearly their own mean size, its only three in oxides were about 0.4 eV too shallow, and no gate oxide or silicon nitride was checked."], "members": [{"member": "v_Hf–v_O", "note": "It lies on site 2 of O's 4 kinds (2 Hf and 1 Zr at a mean 2.11 Å in the crystal).", "HSE06": 5.01, "DD-r²SCAN": 5.33, "HISS": 5.67, "r²SCAN": 4.14}, {"member": "v_O–v_O", "note": "It lies on site 2 of O's 4 kinds (2 Hf and 1 Zr at a mean 2.11 Å in the crystal) and site 3 of O's 4 kinds (2 Hf and 2 Zr at a mean 2.19 Å in the crystal). -3 is never the stable charge. Its own record has further notes. It's outside the gap in r²SCAN.", "HSE06": 5.36, "DD-r²SCAN": 5.73, "HISS": 6.08, "r²SCAN": 4.52}, {"member": "v_O–v_Zr", "note": "It lies on site 1 of O's 4 kinds (1 Hf and 2 Zr at a mean 2.11 Å in the crystal).", "HSE06": 5.05, "DD-r²SCAN": 5.37, "HISS": 5.72, "r²SCAN": 4.17}, {"member": "v_O–H_i", "note": "It lies on site 1 of O's 4 kinds (1 Hf and 2 Zr at a mean 2.11 Å in the crystal). Its own record has further notes. It's outside the gap in r²SCAN.", "HSE06": 5.4, "DD-r²SCAN": 5.87, "HISS": 6.16, "r²SCAN": 4.62}, {"member": "F_O–v_O", "note": "It lies on site 1 of O's 4 kinds (1 Hf and 2 Zr at a mean 2.11 Å in the crystal) and site 2 of O's 4 kinds (2 Hf and 1 Zr at a mean 2.11 Å in the crystal).", "HSE06": 5.1, "DD-r²SCAN": 5.56, "HISS": 5.87, "r²SCAN": 4.3}, {"member": "Al_Hf–v_O", "note": "It lies on site 2 of O's 4 kinds (2 Hf and 1 Zr at a mean 2.11 Å in the crystal). -2 is never the stable charge. Its own record has further notes.", "HSE06": 5.2, "DD-r²SCAN": 5.69, "HISS": 6.01, "r²SCAN": 4.39}, {"member": "Al_Zr–v_O", "note": "It lies on site 1 of O's 4 kinds (1 Hf and 2 Zr at a mean 2.11 Å in the crystal). -2 is never the stable charge. Its own record has further notes. It's outside the gap in r²SCAN.", "HSE06": 5.3, "DD-r²SCAN": 5.79, "HISS": 6.14, "r²SCAN": 4.47}, {"member": "Ga_Hf–v_O", "note": "It lies on site 2 of O's 4 kinds (2 Hf and 1 Zr at a mean 2.11 Å in the crystal). Its own record has further notes. In Ga_Hf–v_O(-3), Ga has left its site.", "HSE06": 5.18, "DD-r²SCAN": 5.64, "HISS": 5.93, "r²SCAN": 4.38}, {"member": "Sr_Hf–v_O", "note": "It lies on site 2 of O's 4 kinds (2 Hf and 1 Zr at a mean 2.11 Å in the crystal). -3 is never the stable charge. Its own record has further notes. It's outside the gap in r²SCAN.", "HSE06": 5.45, "DD-r²SCAN": 5.85, "HISS": 6.21, "r²SCAN": 4.59}, {"member": "Y_Hf–v_O", "note": "It lies on site 2 of O's 4 kinds (2 Hf and 1 Zr at a mean 2.11 Å in the crystal). -2 is never the stable charge. Its own record has further notes.", "HSE06": 5.22, "DD-r²SCAN": 5.7, "HISS": 6.0, "r²SCAN": 4.43}, {"member": "Y_Zr–v_O", "note": "It lies on site 1 of O's 4 kinds (1 Hf and 2 Zr at a mean 2.11 Å in the crystal). -2 is never the stable charge. Its own record has further notes.", "HSE06": 5.24, "DD-r²SCAN": 5.7, "HISS": 6.03, "r²SCAN": 4.43}, {"member": "La_Hf–v_O", "note": "It lies on site 2 of O's 4 kinds (2 Hf and 1 Zr at a mean 2.11 Å in the crystal).", "HSE06": 5.2, "DD-r²SCAN": 5.68, "HISS": 5.98, "r²SCAN": 4.4}, {"member": "La_Zr–v_O", "note": "It lies on site 1 of O's 4 kinds (1 Hf and 2 Zr at a mean 2.11 Å in the crystal). -2 is never the stable charge.", "HSE06": 5.18, "DD-r²SCAN": 5.65, "HISS": 5.96, "r²SCAN": 4.39}, {"member": "Ta_Hf–v_O", "note": "It lies on site 1 of O's 4 kinds (1 Hf and 2 Zr at a mean 2.11 Å in the crystal).", "HSE06": 5.03, "DD-r²SCAN": 5.5, "HISS": 5.81, "r²SCAN": 4.22}, {"member": "W_Hf–v_O", "note": "It lies on site 1 of O's 4 kinds (1 Hf and 2 Zr at a mean 2.11 Å in the crystal). Its own record has further notes.", "HSE06": 4.95, "DD-r²SCAN": 5.28, "HISS": 5.65, "r²SCAN": 4.08}], "agreement": {"margin": 0.03, "all methods": {"on_each_member's_sign": {"agree": 15, "disagree": 0}, "on_each_pair's_order": {"agree": 85, "disagree": 1, "too_close_to_tell": 19}}, "DD-r²SCAN against HSE06": {"on_each_member's_sign": {"agree": 15, "disagree": 0}, "on_each_pair's_order": {"agree": 88, "disagree": 1, "too_close_to_tell": 16}, "mean_difference": 0.431, "mean_absolute_difference_as_percent_of_the_mean_size": 8.3, "mean_absolute_difference_in_changes_between_members_as_percent_of_their_mean_size": 40.4}, "HISS against HSE06": {"on_each_member's_sign": {"agree": 15, "disagree": 0}, "on_each_pair's_order": {"agree": 90, "disagree": 1, "too_close_to_tell": 14}, "mean_difference": 0.757, "mean_absolute_difference_as_percent_of_the_mean_size": 14.6, "mean_absolute_difference_in_changes_between_members_as_percent_of_their_mean_size": 32.6}, "r²SCAN against HSE06": {"on_each_member's_sign": {"agree": 15, "disagree": 0}, "on_each_pair's_order": {"agree": 91, "disagree": 0, "too_close_to_tell": 14}, "mean_difference": -0.823, "mean_absolute_difference_as_percent_of_the_mean_size": 15.8, "mean_absolute_difference_in_changes_between_members_as_percent_of_their_mean_size": 22.2}}}, {"quantity": "the mean of the two charges' relaxation energies, in eV", "methods_and_checks": ["DFT, in supercells of 120 to 224 sites, with the screened hybrid HSE06, r²SCAN with 1/ε∞ of exact exchange (DD-r²SCAN), the middle-range hybrid HISS and plain r²SCAN. Each has its own band edges and its own curves, along the line between the two charges' minima. A small v is a vacancy. These missed their lab check: 20 in HSE06, mostly in GaN, were too large by 0.17 eV on average (53% of their mean), as an offset and not a factor, though changes within a host were good to 28%."], "members": [{"member": "v_Hf–v_O", "note": "It lies on site 2 of O's 4 kinds (2 Hf and 1 Zr at a mean 2.11 Å in the crystal). r²SCAN's rests on an extended curve.", "HSE06": 1.09, "DD-r²SCAN": 1.14, "HISS": 1.2, "r²SCAN": 1.0}, {"member": "v_O–v_O", "note": "It lies on site 2 of O's 4 kinds (2 Hf and 1 Zr at a mean 2.11 Å in the crystal) and site 3 of O's 4 kinds (2 Hf and 2 Zr at a mean 2.19 Å in the crystal). -3 is never the stable charge. Its own record has further notes. r²SCAN's rests on an extended curve.", "HSE06": 0.73, "DD-r²SCAN": 0.79, "HISS": 0.81, "r²SCAN": 0.75}, {"member": "v_O–v_Zr", "note": "It lies on site 1 of O's 4 kinds (1 Hf and 2 Zr at a mean 2.11 Å in the crystal). r²SCAN's rests on an extended curve.", "HSE06": 1.12, "DD-r²SCAN": 1.17, "HISS": 1.23, "r²SCAN": 1.04}, {"member": "v_O–H_i", "note": "It lies on site 1 of O's 4 kinds (1 Hf and 2 Zr at a mean 2.11 Å in the crystal). Its own record has further notes. r²SCAN's rests on an extended curve.", "HSE06": 0.91, "DD-r²SCAN": 0.94, "HISS": 0.98, "r²SCAN": 0.8}, {"member": "F_O–v_O", "note": "It lies on site 1 of O's 4 kinds (1 Hf and 2 Zr at a mean 2.11 Å in the crystal) and site 2 of O's 4 kinds (2 Hf and 1 Zr at a mean 2.11 Å in the crystal).", "HSE06": 0.77, "DD-r²SCAN": 0.8, "HISS": 0.86, "r²SCAN": 0.68}, {"member": "Al_Hf–v_O", "note": "It lies on site 2 of O's 4 kinds (2 Hf and 1 Zr at a mean 2.11 Å in the crystal). -2 is never the stable charge. Its own record has further notes.", "HSE06": 0.78, "DD-r²SCAN": 0.8, "HISS": 0.86, "r²SCAN": 0.67}, {"member": "Al_Zr–v_O", "note": "It lies on site 1 of O's 4 kinds (1 Hf and 2 Zr at a mean 2.11 Å in the crystal). -2 is never the stable charge. Its own record has further notes. r²SCAN's rests on an extended curve.", "HSE06": 0.86, "DD-r²SCAN": 0.9, "HISS": 0.98, "r²SCAN": 0.73}, {"member": "Ga_Hf–v_O", "note": "It lies on site 2 of O's 4 kinds (2 Hf and 1 Zr at a mean 2.11 Å in the crystal). Its own record has further notes. In Ga_Hf–v_O(-3), Ga has left its site.", "HSE06": 0.83, "DD-r²SCAN": 0.85, "HISS": 0.9, "r²SCAN": 0.72}, {"member": "Sr_Hf–v_O", "note": "It lies on site 2 of O's 4 kinds (2 Hf and 1 Zr at a mean 2.11 Å in the crystal). -3 is never the stable charge. Its own record has further notes. HSE06's and r²SCAN's rest on an extended curve.", "HSE06": 0.75, "DD-r²SCAN": 0.79, "HISS": 0.83, "r²SCAN": 0.67}, {"member": "Y_Hf–v_O", "note": "It lies on site 2 of O's 4 kinds (2 Hf and 1 Zr at a mean 2.11 Å in the crystal). -2 is never the stable charge. Its own record has further notes.", "HSE06": 0.8, "DD-r²SCAN": 0.82, "HISS": 0.86, "r²SCAN": 0.7}, {"member": "Y_Zr–v_O", "note": "It lies on site 1 of O's 4 kinds (1 Hf and 2 Zr at a mean 2.11 Å in the crystal). -2 is never the stable charge. Its own record has further notes.", "HSE06": 0.84, "DD-r²SCAN": 0.87, "HISS": 0.93, "r²SCAN": 0.74}, {"member": "La_Hf–v_O", "note": "It lies on site 2 of O's 4 kinds (2 Hf and 1 Zr at a mean 2.11 Å in the crystal).", "HSE06": 0.77, "DD-r²SCAN": 0.78, "HISS": 0.82, "r²SCAN": 0.68}, {"member": "La_Zr–v_O", "note": "It lies on site 1 of O's 4 kinds (1 Hf and 2 Zr at a mean 2.11 Å in the crystal). -2 is never the stable charge.", "HSE06": 0.77, "DD-r²SCAN": 0.79, "HISS": 0.82, "r²SCAN": 0.69}, {"member": "Ta_Hf–v_O", "note": "It lies on site 1 of O's 4 kinds (1 Hf and 2 Zr at a mean 2.11 Å in the crystal).", "HSE06": 0.75, "DD-r²SCAN": 0.78, "HISS": 0.83, "r²SCAN": 0.67}, {"member": "W_Hf–v_O", "note": "It lies on site 1 of O's 4 kinds (1 Hf and 2 Zr at a mean 2.11 Å in the crystal). Its own record has further notes. HSE06's and r²SCAN's rest on an extended curve.", "HSE06": 1.1, "DD-r²SCAN": 1.13, "HISS": 1.16, "r²SCAN": 0.98}], "agreement": {"margin": 0.03, "all methods": {"on_each_member's_sign": {"agree": 15, "disagree": 0}, "on_each_pair's_order": {"agree": 64, "disagree": 5, "too_close_to_tell": 36}}, "DD-r²SCAN against HSE06": {"on_each_member's_sign": {"agree": 15, "disagree": 0}, "on_each_pair's_order": {"agree": 71, "disagree": 0, "too_close_to_tell": 34}, "mean_difference": 0.032, "mean_absolute_difference_as_percent_of_the_mean_size": 3.7, "mean_absolute_difference_in_changes_between_members_as_percent_of_their_mean_size": 10.9}, "HISS against HSE06": {"on_each_member's_sign": {"agree": 15, "disagree": 0}, "on_each_pair's_order": {"agree": 72, "disagree": 0, "too_close_to_tell": 33}, "mean_difference": 0.08, "mean_absolute_difference_as_percent_of_the_mean_size": 9.3, "mean_absolute_difference_in_changes_between_members_as_percent_of_their_mean_size": 17.2}, "r²SCAN against HSE06": {"on_each_member's_sign": {"agree": 15, "disagree": 0}, "on_each_pair's_order": {"agree": 65, "disagree": 5, "too_close_to_tell": 35}, "mean_difference": -0.09, "mean_absolute_difference_as_percent_of_the_mean_size": 10.8, "mean_absolute_difference_in_changes_between_members_as_percent_of_their_mean_size": 22.3}}}, {"quantity": "the classical barrier to capturing an electron, in eV, where the level is in the gap and the curves give one under 2.5", "methods_and_checks": ["DFT, in supercells of 120 to 224 sites, with the screened hybrid HSE06, r²SCAN with 1/ε∞ of exact exchange (DD-r²SCAN), the middle-range hybrid HISS and plain r²SCAN. Each has its own band edges and its own curves, along the line between the two charges' minima. A small v is a vacancy. These missed their lab check: half of 16 in HSE06 were 0.12 to 2.3 eV where the measured activation energy is under 0.09, so a high one doesn't show that the real capture is slow."], "members": [{"member": "v_Hf–v_O", "note": "It lies on site 2 of O's 4 kinds (2 Hf and 1 Zr at a mean 2.11 Å in the crystal).", "HSE06": 0.05, "DD-r²SCAN": 0.0, "HISS": 0.02}, {"member": "v_O–v_O", "note": "It lies on site 2 of O's 4 kinds (2 Hf and 1 Zr at a mean 2.11 Å in the crystal) and site 3 of O's 4 kinds (2 Hf and 2 Zr at a mean 2.19 Å in the crystal). -3 is never the stable charge. Its own record has further notes. DD-r²SCAN's rests on an extended curve.", "HSE06": 0.09, "DD-r²SCAN": 0.01, "HISS": 0.05}, {"member": "v_O–v_Zr", "note": "It lies on site 1 of O's 4 kinds (1 Hf and 2 Zr at a mean 2.11 Å in the crystal).", "HSE06": 0.07, "DD-r²SCAN": 0.01, "HISS": 0.04}, {"member": "v_O–H_i", "note": "It lies on site 1 of O's 4 kinds (1 Hf and 2 Zr at a mean 2.11 Å in the crystal). Its own record has further notes.", "DD-r²SCAN": 0.06}, {"member": "F_O–v_O", "note": "It lies on site 1 of O's 4 kinds (1 Hf and 2 Zr at a mean 2.11 Å in the crystal) and site 2 of O's 4 kinds (2 Hf and 1 Zr at a mean 2.11 Å in the crystal).", "HSE06": 0.02, "DD-r²SCAN": 0.0, "HISS": 0.02}, {"member": "Al_Hf–v_O", "note": "It lies on site 2 of O's 4 kinds (2 Hf and 1 Zr at a mean 2.11 Å in the crystal). -2 is never the stable charge. Its own record has further notes.", "HSE06": 0.04, "DD-r²SCAN": 0.01, "HISS": 0.04}, {"member": "Al_Zr–v_O", "note": "It lies on site 1 of O's 4 kinds (1 Hf and 2 Zr at a mean 2.11 Å in the crystal). -2 is never the stable charge. Its own record has further notes.", "DD-r²SCAN": 0.05}, {"member": "Ga_Hf–v_O", "note": "It lies on site 2 of O's 4 kinds (2 Hf and 1 Zr at a mean 2.11 Å in the crystal). Its own record has further notes. In Ga_Hf–v_O(-3), Ga has left its site.", "HSE06": 0.04, "DD-r²SCAN": 0.01, "HISS": 0.03}, {"member": "Sr_Hf–v_O", "note": "It lies on site 2 of O's 4 kinds (2 Hf and 1 Zr at a mean 2.11 Å in the crystal). -3 is never the stable charge. Its own record has further notes.", "DD-r²SCAN": 0.02, "HISS": 0.09}, {"member": "Y_Hf–v_O", "note": "It lies on site 2 of O's 4 kinds (2 Hf and 1 Zr at a mean 2.11 Å in the crystal). -2 is never the stable charge. Its own record has further notes.", "HSE06": 0.05, "DD-r²SCAN": 0.01, "HISS": 0.04}, {"member": "Y_Zr–v_O", "note": "It lies on site 1 of O's 4 kinds (1 Hf and 2 Zr at a mean 2.11 Å in the crystal). -2 is never the stable charge. Its own record has further notes.", "HSE06": 0.06, "DD-r²SCAN": 0.01, "HISS": 0.06}, {"member": "La_Hf–v_O", "note": "It lies on site 2 of O's 4 kinds (2 Hf and 1 Zr at a mean 2.11 Å in the crystal).", "HSE06": 0.04, "DD-r²SCAN": 0.0, "HISS": 0.03}, {"member": "La_Zr–v_O", "note": "It lies on site 1 of O's 4 kinds (1 Hf and 2 Zr at a mean 2.11 Å in the crystal). -2 is never the stable charge.", "HSE06": 0.03, "DD-r²SCAN": 0.0, "HISS": 0.02}, {"member": "Ta_Hf–v_O", "note": "It lies on site 1 of O's 4 kinds (1 Hf and 2 Zr at a mean 2.11 Å in the crystal).", "HSE06": 0.01, "DD-r²SCAN": 0.0, "HISS": 0.01, "r²SCAN": 0.07}, {"member": "W_Hf–v_O", "note": "It lies on site 1 of O's 4 kinds (1 Hf and 2 Zr at a mean 2.11 Å in the crystal). Its own record has further notes. HSE06's, DD-r²SCAN's and HISS's rest on an extended curve.", "HSE06": 0.07, "DD-r²SCAN": 0.01, "HISS": 0.05}]}, {"quantity": "the classical barrier to capturing a hole, in eV, where the level is in the gap and the curves give one under 2.5", "methods_and_checks": ["DFT, in supercells of 120 to 224 sites, with the screened hybrid HSE06, r²SCAN with 1/ε∞ of exact exchange (DD-r²SCAN), the middle-range hybrid HISS and plain r²SCAN. Each has its own band edges and its own curves, along the line between the two charges' minima. A small v is a vacancy. These missed their lab check: half of 16 in HSE06 were 0.12 to 2.3 eV where the measured activation energy is under 0.09, so a high one doesn't show that the real capture is slow."], "members": [{"member": "v_Hf–v_O", "note": "It lies on site 2 of O's 4 kinds (2 Hf and 1 Zr at a mean 2.11 Å in the crystal). HSE06's is over 2.5."}, {"member": "v_O–v_O", "note": "It lies on site 2 of O's 4 kinds (2 Hf and 1 Zr at a mean 2.11 Å in the crystal) and site 3 of O's 4 kinds (2 Hf and 2 Zr at a mean 2.19 Å in the crystal). -3 is never the stable charge. Its own record has further notes. HSE06's is over 2.5."}, {"member": "v_O–v_Zr", "note": "It lies on site 1 of O's 4 kinds (1 Hf and 2 Zr at a mean 2.11 Å in the crystal). HSE06's is over 2.5."}, {"member": "v_O–H_i", "note": "It lies on site 1 of O's 4 kinds (1 Hf and 2 Zr at a mean 2.11 Å in the crystal). Its own record has further notes. HSE06's is over 2.5."}, {"member": "F_O–v_O", "note": "It lies on site 1 of O's 4 kinds (1 Hf and 2 Zr at a mean 2.11 Å in the crystal) and site 2 of O's 4 kinds (2 Hf and 1 Zr at a mean 2.11 Å in the crystal). HSE06's is over 2.5."}, {"member": "Al_Hf–v_O", "note": "It lies on site 2 of O's 4 kinds (2 Hf and 1 Zr at a mean 2.11 Å in the crystal). -2 is never the stable charge. Its own record has further notes. HSE06's is over 2.5."}, {"member": "Al_Zr–v_O", "note": "It lies on site 1 of O's 4 kinds (1 Hf and 2 Zr at a mean 2.11 Å in the crystal). -2 is never the stable charge. Its own record has further notes. HSE06's is over 2.5."}, {"member": "Ga_Hf–v_O", "note": "It lies on site 2 of O's 4 kinds (2 Hf and 1 Zr at a mean 2.11 Å in the crystal). Its own record has further notes. In Ga_Hf–v_O(-3), Ga has left its site. HSE06's is over 2.5."}, {"member": "Sr_Hf–v_O", "note": "It lies on site 2 of O's 4 kinds (2 Hf and 1 Zr at a mean 2.11 Å in the crystal). -3 is never the stable charge. Its own record has further notes. HSE06's is over 2.5."}, {"member": "Y_Hf–v_O", "note": "It lies on site 2 of O's 4 kinds (2 Hf and 1 Zr at a mean 2.11 Å in the crystal). -2 is never the stable charge. Its own record has further notes. HSE06's is over 2.5."}, {"member": "Y_Zr–v_O", "note": "It lies on site 1 of O's 4 kinds (1 Hf and 2 Zr at a mean 2.11 Å in the crystal). -2 is never the stable charge. Its own record has further notes. HSE06's is over 2.5."}, {"member": "La_Hf–v_O", "note": "It lies on site 2 of O's 4 kinds (2 Hf and 1 Zr at a mean 2.11 Å in the crystal). HSE06's is over 2.5."}, {"member": "La_Zr–v_O", "note": "It lies on site 1 of O's 4 kinds (1 Hf and 2 Zr at a mean 2.11 Å in the crystal). -2 is never the stable charge. HSE06's is over 2.5."}, {"member": "Ta_Hf–v_O", "note": "It lies on site 1 of O's 4 kinds (1 Hf and 2 Zr at a mean 2.11 Å in the crystal). HSE06's is over 2.5."}, {"member": "W_Hf–v_O", "note": "It lies on site 1 of O's 4 kinds (1 Hf and 2 Zr at a mean 2.11 Å in the crystal). Its own record has further notes. HSE06's is over 2.5."}]}]}